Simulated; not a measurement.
{"fragment": "CCHCHCCHC", "formula": "C6H3", "covered_by": "O*, 6 in the cell, or 6.0 a nm²", "face": "Rh(111)", "about": "Part of a network of reactions for the thermal atomic layer deposition of Rh on itself. The slab was cut from the crystal at rev-vdW-DF2's lattice (a = 3.811 Å), and is 6.6 Å thick, with its lowest 50% of atoms held. In rev-vdW-DF2's tests of this slab with Cl, CO and an adatom, a finer k-mesh than the energies' moved an energy of adsorption by up to 0.01 eV (0.6%), a wider cell (where the site was the same) by 0.04 eV (2.1%), and more held layers by 0.06 eV (3.0%), where the percentages are of those energies' mean size. The clean slab has no moment in rev-vdW-DF2, but r²SCAN+rVV10 has a magnetic state that is 3 meV an atom lower, which isn't used.", "method": "Plane-wave PAW DFT in our DFT code. rev-vdW-DF2 made the structures and vibrations, from starts that learned potentials proposed, and r²SCAN+rVV10, optB88-vdW and RPBE are single points on those structures. optB88-vdW is close kin to rev-vdW-DF2, so their agreement shows little. RPBE has no dispersion, so it binds large fragments too weakly, to the slab and to each other. A star marks what is adsorbed. Energies are electronic, with no zero-point energy unless they say so. PET-MAD ran with D3 dispersion. The slab is Rh64, with its lowest 32 atoms held, in a cell of 1.01 nm² by 25 Å, with a dipole correction. Its k-mesh is 2×2 shifted for structures and 3×3 shifted for energies, which are extrapolated from a Gaussian smearing of 0.2 eV. Each energy had a search for lower electronic states. rev-vdW-DF2's also tested for a magnet, and the other methods have spin only where it found one. In a bond or a structure the slab's atoms are marked (s) and the layer's (l), and z is from the slab's highest atom under the layer alone. Atoms count as bonded within 1.22 times the sum of their covalent radii plus 0.1 Å, and hollows of different stacking aren't told apart. Wavenumbers are with the slab held still, so by the reduced mass the stretch of a bond to one of its atoms is too low, by up to about half where that atom is much the lighter. The layer is held still too, so the stretch of a heavy atom's bond to one of its light atoms can be several times too low. The layer's copies are spectators, and whatever the equation names is added to them. Every structure has that same count, which stay whole on the slab but are arranged anew, and its energy is taken against the layer alone, as its own search arranged it, which needn't be the lowest way. What is added can squeeze the spectators into the rest of a small cell, which can cost more than on a wide face at this coverage. Only a metal atom that is added, bare or in a complex, may bond to spectators, and not if one of its ligands is their like. Any other bond to one counts as another species, and so as another step. Whether such a layer would form, or last at a process's temperature, isn't tested here.", "the_layer_alone_in_rev-vdW-DF2": {"copies_by_their_bonds": {"O to 3 Rh": 6}}, "known_errors": ["Against 9 binding energies of H, O and small molecules on Ru, Rh and Ir, derived from measurements, the mean absolute error was 0.33 eV (29% of the mean size) in rev-vdW-DF2, 0.49 (43%) in r²SCAN+rVV10, 0.33 (29%) in optB88-vdW and 0.29 (25%) in RPBE. In rev-vdW-DF2, all of them were too strong. RPBE's error is mostly that of NH₃ and two alkanes, which it binds too weakly or not at all. In rev-vdW-DF2, 7 differences between them of over 0.2 eV (0.61 on average) were 25% off, and 100% had the right sign. So rev-vdW-DF2 missed our pass mark (0.2 eV and 25%, with differences under 50% off and 85% right in sign). Trends between faces are barely tested. No measured case had a halogen, a precursor or a large ligand, or was on Mo or a compound.", "That check is of clean faces. Among spectators only two values were checked, water's binding among O on Ru and CO's barrier to burning among O on Rh (with 0.44 of a layer, against the measured 0.5), and the mean absolute error was 0.18 eV (20% of the mean size) in rev-vdW-DF2, 0.33 (37%) in r²SCAN+rVV10, 0.18 (21%) in optB88-vdW and 0.27 (30%) in RPBE. These are too few for a pass.", "A lower arrangement may exist. A fragment that is no step's reactant has seldom had such a start.", "Of 161 random states and tops on covered faces, a search twice as long from another seed found one lower by over 0.1 eV for 29 (18%), by 1.12 eV at most, and only a higher one for 25. It found one for 1 of the 2 that had none.", "In 14 random cases with no spin in the narrower cells, VASP's r²SCAN+rVV10 gave the saddles' heights over their two ends within 0.008 eV of this program's on average (1.0% of their mean size), and 0.04 eV at worst."], "search": "The learned potential PET-MAD relaxed 72 starts, and then 32 changes to the lowest. Some were set aside, as it broke up (10 starts); it bonded to a spectator (9 starts); a spectator rose out of contact with the slab (2 starts). Another learned potential relaxed the lowest again. DFT relaxed 3 of the proposed structures.", "reaction": "6 CH4(g) → CCHCHCCHC* + 10.5 H2(g)", "its_energy_eV": {"covered": {"rev-vdW-DF2": 7.29, "r²SCAN+rVV10": 7.97, "optB88-vdW": 7.42, "RPBE": 9.37, "range": "2.08 eV, 26% of their mean size (0.68 eV without RPBE)", "signs": "agree"}, "clean": {"rev-vdW-DF2": 6.13, "r²SCAN+rVV10": 6.71, "optB88-vdW": 6.37, "RPBE": 8.33}}, "rise_from_the_clean_face_eV": {"rev-vdW-DF2": 1.16, "r²SCAN+rVV10": 1.26, "optB88-vdW": 1.05, "RPBE": 1.04, "range": "0.22 eV, 20% of their mean size (0.21 eV without RPBE)", "signs": "agree"}, "in_rev-vdW-DF2": {"bonded": "C to 3 Rh (×2); C to 1 Rh (×2)", "bonded_on_the_clean_face": "C to 3 Rh (×3); C to 1 Rh (×3)", "bonds_to_the_slab_Å": {"C1–Rh(s)": [1.94, 1.97, 1.99], "C2–Rh(s)": [2.36], "C4–Rh(s)": [2.04], "C9–Rh(s)": [1.97, 1.98, 2.0]}, "own_bonds_Å": {"C1–C2": 1.43, "C2–H3": 1.1, "C2–C4": 1.41, "C4–C5": 1.42, "C5–H6": 1.09, "C5–C7": 1.38, "C7–H8": 1.09, "C7–C9": 1.43}, "bader_charge_e": -0.46, "bader_charges_e": {"C1": -0.3, "C2": -0.03, "H3": 0.08, "C4": -0.1, "C5": 0.02, "H6": 0.06, "C7": 0.02, "H8": 0.09, "C9": -0.29}, "work_function_eV": {"the_layer_alone": 6.18, "with_it": 5.13}, "wavenumbers_cm-1": "96 165 228 276 368 420 440 469 500 539 551 631 737 759 815 898 1040 1096 1129 1140 1225 1306 1401 1431 3011 3057 3097", "to_the_nearest_spectators_Å": ["C9–O(l) 3.05", "C9–O(l) 3.06", "C1–O(l) 3.13"], "structure_Å": "C1 0.00 0.00 1.07; C2 -0.59 -0.83 2.07; H3 -1.11 -0.40 2.94; C4 -0.40 -2.22 1.92; C5 -0.50 -3.17 2.97; H6 -0.72 -2.86 4.00; C7 -0.26 -4.47 2.61; H8 -0.27 -5.33 3.29; C9 -0.04 -4.62 1.21; Rh(s) 1.39 -0.71 -0.13; Rh(s) -0.02 1.62 0.01; Rh(s) -1.41 -0.71 -0.15; Rh(s) -0.06 -2.98 0.06; Rh(s) -1.34 -5.36 -0.09; Rh(s) 1.32 -5.29 -0.05; O(l) -2.65 -6.21 1.17; O(l) 2.66 -6.07 1.19; O(l) 2.76 -1.48 1.18"}, "run_times": ["a search for a fragment's layers with the learned potential PET-MAD (84 atoms): 712 s on 16 vCPUs (AMD EPYC).", "anneals by molecular dynamics, and relaxations with a learned potential, and not DFT (70 atoms): 103 s on one shared H100.", "relaxations with a learned potential, and not DFT, 2 runs (70 to 79 atoms): 1 to 2 s each on one shared H100.", "rev-vdW-DF2 relaxation of a slab in our DFT code, 8 runs (70 to 79 atoms): 34 to 256 s each on 16 vCPUs (AMD EPYC, Intel Xeon).", "rev-vdW-DF2 single point on a slab in our DFT code, with a search for lower electronic states, 4 runs (70 to 79 atoms): 23 to 787 s each on 16 vCPUs (AMD EPYC, Intel Xeon).", "a search for a fragment's poses with the learned potential PET-MAD (73 atoms): 544 s on 16 vCPUs (AMD EPYC).", "a search for a fragment's poses among spectators with the learned potential PET-MAD (79 atoms): 385 s on 16 vCPUs (Intel Xeon).", "r²SCAN+rVV10 single point on a slab in our DFT code, with a search for lower electronic states, 2 runs (70 to 79 atoms): 111 to 251 s each on 16 vCPUs (AMD EPYC).", "optB88-vdW single point on a slab in our DFT code, with a search for lower electronic states, 2 runs (70 to 79 atoms): 43 to 203 s each on 16 vCPUs (AMD EPYC, Intel Xeon).", "RPBE single point on a slab in our DFT code, with a search for lower electronic states, 2 runs (70 to 79 atoms): 33 to 48 s each on 16 vCPUs (AMD EPYC).", "rev-vdW-DF2 force constants of an adsorbate by finite differences in our DFT code, 2 runs (79 atoms): 758 to 1,134 s each on 16 vCPUs (Intel Xeon)."]}